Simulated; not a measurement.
{"formula": "NiO", "space_group": "Fm-3m", "property": "the elastic constants, and the bulk, shear and Young's moduli", "method": {"name": "small strains, starting from the crystal as relaxed in PBEsol", "program": "our DFT code", "run_in": "PBEsol", "as_run": ["Our DFT code strained the relaxed crystal, in PBEsol."], "in_general": "The cell is strained slightly along each independent direction, its atoms are relaxed, and the elastic constants are read from the stresses, in the ground state's own method and magnetic order. The moduli are Hill's means for a dense polycrystal at 0 K. They say how a perfect crystal gives at first, and nothing of when it yields or breaks. Our DFT code, VASP or ABINIT gives the forces and stresses, and our own scripts fit the constants to them. Outside our DFT code they also relax the atoms, and they correct VASP's stress for its cutoff."}, "notes": ["Our DFT code strained the relaxed crystal, in PBEsol."], "values": {"bulk_modulus_in_GPa": 223, "shear_modulus_in_GPa": 76, "Young's_modulus_in_GPa": 205}, "structure": {"cell": {"a": 4.12}, "sites": [["Ni", "4a", 0, 0, 0], ["O", "4b", 0.5, 0.5, 0.5]], "relaxed_in": "PBEsol", "starting_structure": "a measured one from the Crystallography Open Database"}, "notes_on_the_results": {"notes": ["Elastic constants in GPa (atoms relaxed under strains of about 1%, averaged over magnetic domains): C₁₁ = 393, C₁₂ = 139, C₄₄ = 53.3.", "A polycrystal, by Hill's mean: bulk modulus 223 GPa, shear modulus 76.2 GPa, Young's modulus 205 GPa, Poisson's ratio 0.35."]}, "run_times": {"this_calculation": ["Our DFT code, PBEsol relaxation in a fixed cell for the elastic constants, 4 runs (4 atoms, 1,372 k-points, spin-polarised, 1 step): 4 to 5 s each on 16 vCPUs (Intel Xeon), summing to 18 s.", "Our DFT code, PBEsol relaxation in a fixed cell for the elastic constants (4 atoms, 1,372 k-points, spin-polarised, 1 step): 14 s on 4 vCPUs (Intel Xeon).", "Together these used 5.7 vCPU-minutes."]}}